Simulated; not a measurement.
{"formula": "Sc3GeS2", "space_group": "P-3m1", "property": "barrier to an atom's migration", "of": {"atom": "S", "mechanism": "vacancy", "path": "the easiest"}, "method": {"name": "r²SCAN in a supercell, on paths from nudged elastic bands in the learned potential PET-MAD", "program": "Our DFT code, with UPET 0.3.1 and ASE 3.30 for the paths", "known_error": ""}, "notes": ["The barrier is the least energy, above the lowest form of one isolated vacancy, at which the hops that were found join into an endless path. The energy to make the vacancy, its binding to other defects, and zero-point motion are left out.", "The supercell has 54 atoms and repeats every 11.3 Å, with the crystal's lattice held. The vacancy is neutral, since the crystal is a metal.", "The potential's own figures and the size corrections come from structures that the learned potential PET-MAD relaxed and DFT didn't. The potential was trained on r²SCAN.", "Each energy has its own size correction, for the strain between the defect and its periodic copies, which the potential finds in a cell of 324 atoms.", "Fixed settings of the search for hops, unless a run says otherwise: BFGS relaxes the defect's forms to 0.015 eV/Å or for 150 steps, whichever comes first. Each hop is first relaxed halfway along, in up to 5 of the roomiest ways past the atoms in between. Only hops that may bear on a barrier, and a few more, get a band, by one of those ways. Another way gets one only if its middle lies below that band's top, so a lower way can be missed. A band starts with 5 to 9 images between its ends, and has springs of 1 eV/Å² and the improved tangent. FIRE moves it to 0.3 eV/Å or for 25 steps, and then, with its top image climbing and looser limits for the others, to 0.04 eV/Å or for 80 steps. A band that passes a resting place is split there. A top image that hasn't settled is then moved on its own, by BFGS. A hop is given up if its ends relax to other places, if over 0.12 eV/Å is left on its top image, or if an atom jumps over 2.2 Å between images. In a larger cell BFGS relaxes each form and saddle to 0.01 eV/Å or for 110 steps, with a saddle kept from moving along its unstable mode, or along its band if none is found. It counts as lost there if its fastest atom's distance to one of its 4 nearest neighbours changes by over 0.3 Å. Any band still running 120 minutes into the search is stopped, and so is any relaxation at 180 minutes.", "Fixed settings of the denser bands in PET-MAD: up to 12 hops that still have no saddle, and may decide the easiest path or the barrier that was asked for, get such bands from two starts, and keep the lower. Those have 7 to 35 images between their ends, whatever number the run has set, and springs of 5 eV/Å². FIRE moves them whole for up to 250 steps, and only then do their top images climb, by BFGS. They are given up 220 minutes into the search, and in this potential the search's other two limits on time are 180 minutes longer than usual.", "Fixed settings of DFT's correction of a hop: it takes up to 10 quasi-Newton steps, which start from the potential's force constants and move no atom over 0.2 Å. They end once the next is predicted to change the energy by under 0.02 eV, or 0.06 after the last that is allowed, and that change is added. A saddle whose first forces reach 0.15 eV/Å (rms) is also tested by a step off it, if any step is left."], "caution": "Some of these results are doubtful; see the notes after them.", "values": {"barrier_eV": 2.7, "path_crosses_the_crystal": "in the ab plane", "hops_calculated_in_DFT": [{"between": "two S sites", "length_Å": 3.68, "direction": "along ⟨1 −1 1⟩", "saddle_above_the_lowest_form_eV": 2.7}, {"between": "two S sites", "length_Å": 3.76, "direction": "along a", "saddle_above_the_lowest_form_eV": 3.01}], "neighbours_of_the_moving_atom": {"at_the_limiting_saddle": "2 Sc at 2.33 Å, 4 more Sc at 3.12 to 3.26 Å and 4 S at 3.29 to 3.35 Å", "nearest_other_atom_there": "Sc at 4.29 Å", "nearest_Sc_there_had_they_not_moved": "1.88 Å", "nearest_Sc_when_it_is_on_its_lattice_site": "6 at 2.63 to 2.70 Å"}, "size_correction_in_the_barrier_eV": -0.09, "by_the_learned_potential_alone": {"barrier_eV": 2.6, "energies_along_the_limiting_hop_without_size_correction_eV": [0.0, 0.23, 1.15, 2.21, 2.69, 2.17, 1.09, 0.18, 0.01], "limiting_hop_bows_by_Å": 0.0}}, "structure": {"cell": {"a": 3.759, "c": 9.27}, "sites": [["Sc", "1a", 0, 0, 0], ["Sc", "2d", "1/3", "2/3", 0.3332], ["Ge", "1b", 0, 0, 0.5], ["S", "2d", "1/3", "2/3", 0.8397]], "relaxed_in": "r²SCAN", "starting_structure": "a guess, made by putting other elements into another crystal's structure, and relaxing or resizing it with learned potentials"}, "ground_state": {"method": "r²SCAN", "program": "our DFT code", "energy_above_hull_meV_per_atom": 48, "magnetic_order": "none"}, "repeats": [{"of": "a search for hops corrected by DFT", "report": ["Barrier for S by vacancies, with the same supercell, vacancy and saddle calculated again in VASP: 2.70 eV. The barrier includes the same −0.09 eV for the cell's size, from structures that the potential relaxed and DFT didn't.", "Only the lowest vacancy and the limiting saddle were repeated. The hops, and any correction for the cell's size, come from structures that the potential relaxed and DFT didn't."]}], "notes_on_the_results": {"notes": ["On the potential's vacancy and saddle, r²SCAN found forces of 0.11 eV/Å (rms). Relaxing them in r²SCAN moved atoms by up to 0.15 Å. That took 1 step for the vacancy and 1 step for the saddle.", "No barrier is given for all three directions, since S's sites don't join up in all three directions by hops of up to 6.3 Å, the longest that the search follows.", "In the supercell the potential has 2.69 eV for the saddle that limits its own easiest path, and on the same structures, with no atom moved, a second potential, PET-OMat, has 2.37 eV.", "The search follows a limited number of forms and hops, and can miss a lower path. Of 3 candidate hops, 2 were followed to a saddle.", "The remaining notes are on the crystal's structure and ground state.", "The crystal lies 48 meV per atom above another structure of this formula, one from Alexandria in space group Immm."]}, "run_times": {"this_property": ["The learned potential PET-MAD, relaxations and nudged elastic bands for a vacancy's hops, then single points of the smaller cell in PET-OMat (53 atoms, at least 2 paths, minima and saddles relaxed again with 323 atoms): 2.2 min on 16 vCPUs (AMD EPYC).", "The learned potential PET-MAD, finite-difference Hessian to precondition DFT's steps, 3 runs (53 atoms): 43 to 46 s each on 4 vCPUs (AMD EPYC), summing to 2.2 min.", "Our DFT code, r²SCAN single point, 6 runs (53 atoms, 4×4×4 k-mesh): 32 to 72 s each on 16 vCPUs (AMD EPYC), summing to 5.7 min.", "Together these used 2.2 vCPU-hours."]}}